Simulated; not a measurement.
{"formula": "CsPaTeO6", "space_group": "Imma", "property": "effective masses", "method": {"name": "r²SCAN without spin–orbit coupling or phonons, as the bare bands' conductivity masses, averaged over each edge's carriers at 300 K", "program": "The DFT code and BoltzTraP2 26.3.1", "known_error": "We have no test on f bands, whose masses depend strongly on the functional."}, "notes": ["A carrier's mass is the harmonic mean over directions.", "The distance to the next band is the least at one k-point, among the states within 0.1 eV of the edge.", "A density-of-states mass gives the effective density of states at 300 K, and can lie under the conductivity mass where a band isn't parabolic.", "In reality an actinide's 5f bands are much changed by spin–orbit coupling and by correlation, which are left out, so the figures for any edge that is made of them are only a rough guide.", "Coordinates of k are in the reciprocal axes of the conventional cell.", "The remaining notes are on the crystal's structure and ground state.", "Few compounds of Pa have been made, so a missing competing phase is likelier than usual.", "Where empty 5f levels set the gap, that in r²SCAN can be far narrower than a hybrid functional's, and we haven't tested it against measurement.", "With spin–orbit coupling a gap in r²SCAN is usually too narrow, so it needn't be nearer the real one than the gap without."], "values": {"electron_mass_mₑ": 2.0, "electron_masses_by_direction_mₑ": {"along a": 1.6, "along b": 2.1, "along c": 2.4}, "electron_density_of_states_mass_mₑ": 2.0, "effective_density_of_conduction_states_at_300_K_per_cm3": 7e+19, "conduction_bottom_at": "zone-boundary point k = (0, 0, 1)", "distance_to_the_next_conduction_band_eV": 0.53, "hole_mass_mₑ": 3.0, "hole_masses_by_direction_mₑ": {"along c": 2.8, "along b": 3.0, "along a": 3.2}, "hole_density_of_states_mass_mₑ": 2.5, "effective_density_of_valence_states_at_300_K_per_cm3": 1e+20, "valence_top_at": "zone-boundary point k = (0, 0, 1)", "distance_to_the_next_valence_band_eV": 0.06}, "structure": {"cell": {"a": 7.39, "b": 7.933, "c": 10.935}, "sites": [["Cs", "4e", 0, 0.25, 0.6149], ["Pa", "4a", 0, 0, 0], ["Te", "4c", 0.25, 0.25, 0.25], ["O", "4e", 0, 0.25, 0.3083], ["O", "4e", 0, 0.25, 0.9269], ["O", "16j", 0.2044, 0.0789, 0.1312]], "relaxed_in": "r²SCAN", "starting_structure": "a calculated one from the Alexandria database"}, "ground_state": {"method": "r²SCAN", "program": "dft", "energy_above_hull_meV_per_atom": 0, "magnetic_order": "none"}, "run_times": {"this_property": ["r²SCAN single point with band energies, 5 runs (18 atoms, 3×3×3 k-mesh): from 5 s (bands at 38 k-points) to 41 s (bands at 210 k-points) on 16 vCPUs, summing to 2.1 min.", "BoltzTraP2, band interpolation and Boltzmann transport (18 atoms, 4 bands, 322 irreducible k-points): 4 s on 4 vCPUs (AMD EPYC).", "Together these used 34 vCPU-minutes."]}}